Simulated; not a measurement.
{"formula": "W3(PO4)2(P2O7)3", "space_group": "P-3c1", "property": "Bader charges", "method": {"name": "r²SCAN+rVV10, with Bader's analysis of the density", "program": "our DFT code", "known_error": "In our tests on over 100 crystals, our DFT code's and VASP's mean charges of an element differed by 0.01 e in the median, and by about 0.3 e at most, in perchlorates, where our DFT code's match a calculation with all the electrons."}, "notes": ["Sites are numbered by element in the order of the structure's list, and are given only where an element's atoms differ by 0.05 e or more.", "A Bader charge is not an oxidation state: in a salt it's usually smaller, and in an alloy it also counts how the atoms share the space.", "Our own script averages the atoms' charges, and gives any maximum of the density on a bond between two like atoms of a non-metal or metalloid to those atoms.", "The values leave out spin–orbit coupling.", "The remaining notes are on the crystal's structure and ground state.", "The gap in r²SCAN+rVV10 is typically 20 to 30% too narrow, by our tests.", "With spin–orbit coupling a gap in r²SCAN+rVV10 is usually too narrow, so it needn't be nearer the real one than the gap without."], "caution": "The crystal's structure or ground state is in some doubt; see the notes after the results.", "structure": {"cell": {"a": 9.771, "c": 12.986}, "sites": [["W", "6f", 0.4273, 0, 0.25], ["P", "4d", "1/3", "2/3", 0.1145], ["P", "12g", 0.0771, 0.3108, 0.8526], ["O", "4d", "1/3", "2/3", 0.0027], ["O", "6f", 0.7895, 0, 0.25], ["O", "12g", 0.0092, 0.2464, 0.5544], ["O", "12g", 0.0926, 0.4757, 0.8285], ["O", "12g", 0.0926, 0.3435, 0.3388], ["O", "12g", 0.1856, 0.5218, 0.1664]], "relaxed_in": "r²SCAN+rVV10", "starting_structure": "a calculated one from the Materials Project"}, "values": {"mean_charges_e": {"W": 3.26, "P": 3.85, "O": -1.4}, "charges_of_unlike_sites_e": {"O1": -1.46, "O2": -1.59, "O3": -1.44, "O4": -1.35, "O5": -1.33, "O6": -1.36}, "mean_basin_volumes_Å3": {"W": 8.6, "P": 3.1, "O": 16.2}}, "ground_state": {"method": "r²SCAN+rVV10", "program": "our DFT code", "energy_above_hull_meV_per_atom": 108, "magnetic_order": "none"}, "notes_on_the_results": {"notes": ["The basins leave out 3% of the cell, where the density is under 0.001 electrons per bohr³.", "The remaining notes are on the crystal's structure and ground state.", "The ground state's band edges weren't searched for again with spin–orbit coupling, so its gap with that may be too wide."]}, "run_times": {"this_property": ["Our DFT code, r²SCAN+rVV10 single point with Bader charges (80 atoms, 36 k-points): 56 s on 16 vCPUs (Intel Xeon)."]}}